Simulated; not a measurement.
{"material": "amorphous Zr₀.₇Ti₀.₃O₂ on Si", "family": "amorphous insulators on silicon, germanium and other cubic channels", "design": {"channel": "Si", "host": "Zr", "guest": "Ti", "share": 0.3, "nitrogen": 0}, "what": "one periodic stack of amorphous Zr₀.₇Ti₀.₃O₂ and Si(001), with two interfaces", "formula": "Ti11Zr26O90Si88", "method": "A stack is periodic, with two abrupt interfaces on Si(001), and has no native oxide, interlayer, hydrogen or fixed charge. The insulator has just enough extra anions to take the electrons of the faces' cut bonds. The insulator was melted and quenched between the faces by the learned potential PET-MAD, with every mass set to 25 u, under restraints that keep the channel whole, its back bonds free of anions, the anions apart and the film unpolarised. Then r²SCAN relaxed it for up to about eight steps at one k-point, with the channel's inner planes held, and lined up the two sides by the potentials at their atoms. The insulator's edges are medians over 6 cells of the glass alone, which PET-MAD quenched and r²SCAN relaxed. They are from PBE0 with 1/ε∞ of exact exchange, in one snapshot of PET-MAD's zero-point and 300 K vibrations. The channel's edges are HSE06's at r²SCAN's lattice, with the valence edge raised as spin–orbit coupling raises r²SCAN's. The code is our DFT code, but for the channel's lattice and spin–orbit shift and the glass's ε∞, which are VASP's.", "check_against_measurements": {"summary": "This method failed its check, against internal photoemission from one group on 12 channels and photoemission from seven groups on silicon. Between channels, a change in the insulator's conduction edge over the channel's valence edge was 0.68 eV off (root mean square), where 0.5 was allowed and predicting no change gives 0.70. A change of insulator was 0.69 eV off for electrons, against 0.64, and 0.87 for holes, against 0.92. Without silica, both were about twice as far off as predicting no change. Against internal photoemission, the conduction edges of insulators other than silica lay 0.5 eV too low on silicon, on average, and 0.5 eV too high on germanium. Barriers for holes were 0.7 eV too high on average, and Al₂O₃'s and HfO₂'s on silicon 0.9 to 2.3 eV too high. Nine of the alloy channels weren't compared, SiGe among them. The channel's gap, which the barrier for electrons subtracts, is unchecked, as are the density, the permittivity and the bonds.", "properties": {}}, "caveats": ["The potential feels no long-range field, and it sets where the ions near the interface end up, and so the interface's dipole. Melting eight pairs again in r²SCAN moved their mean barriers by up to 0.7 eV, and the standard errors leave that out.", "A stack has a gap if r²SCAN gives it over 0.3 eV at its one k-point. The others are averaged in, and the mean is unsound if they are the majority.", "By our own rule, a cell is partly crystallised if its cations' strongest Bragg peak is over half a perfect crystal's. Glassy ones have 0.15 to 0.4 of it, and some lie between.", "The hybrid's gaps of these glasses can miss those of real films by about 2 eV either way. Silica's is 9.9 eV against a measured 8.9 (Afanas'ev and Stesmans, 2000)."], "why_null": "On silicon, melts by this potential put the conduction edges of Al₂O₃, AlN and ZrO₂ 0.9 to 1.7 eV below those from internal photoemission, so such melts' barriers are left null where the cations are mostly Al or mostly Zr.", "against_photoemission": "This very pair wasn't compared. In the check's ZrO₂ on Si, the insulator's conduction edge over the channel's valence edge is 0.57 eV below the median of 3 series of measurements (whose values span 1.0 eV), and the barrier for holes is 0.30 eV above the median of 3 series of measurements (whose values span 0.6 eV). This design may miss by another amount.", "this_stack": {"electron_barrier_ev": null, "hole_barrier_ev": null, "r2scan_gap_at_one_k_point_ev": 0.441}, "mean_of_all_stacks": {"electron_barrier_ev": null, "hole_barrier_ev": null, "percent_with_a_gap": 70.0}, "partly_crystallised": false, "strongest_bragg_peak_of_the_cations": 0.296, "mean_atom_of_the_channel_faces": {"bonds_to_insulator_anions": 2.0, "bonds_to_insulator_cations": 0.0, "bonds_along_the_face": 0.0, "share_with_under_four_bonds": 0.0}, "largest_force_left_ev_angstrom": 0.079, "quench_ps": 14.1, "structure_from_learned_potential": {"lattice_angstrom": [[10.88, 0.0, 0.0], [0.0, 10.88, 0.0], [0.0, 0.0, 30.274]], "sites_fractional": [["Si", 0.0095, 0.0203, 0.4425], ["Si", 0.2174, 0.2229, 0.4522], ["Si", 0.0259, 0.5272, 0.4516], ["Si", 0.2339, 0.7334, 0.4539], ["Si", 0.5262, 0.026, 0.4522], ["Si", 0.7262, 0.2405, 0.4501], ["Si", 0.5233, 0.5259, 0.4455], ["Si", 0.7305, 0.7345, 0.4541], ["Si", 0.1263, 0.3779, 0.4072], ["Si", 0.3742, 0.1263, 0.4082], ["Si", 0.129, 0.8744, 0.4053], ["Si", 0.3743, 0.6323, 0.4054], ["Si", 0.6256, 0.3791, 0.4026], ["Si", 0.8704, 0.137, 0.4028], ["Si", 0.6286, 0.8794, 0.4074], ["Si", 0.8773, 0.6303, 0.4077], ["Si", 0.0017, 0.257, 0.3596], ["Si", 0.2541, 0.0002, 0.3606], ["Si", 0.0003, 0.7519, 0.3604], ["Si", 0.2529, 0.5004, 0.3608], ["Si", 0.4967, 0.251, 0.3604], ["Si", 0.7514, 0.0011, 0.36], ["Si", 0.5018, 0.7555, 0.3607], ["Si", 0.7556, 0.5033, 0.3601], ["Si", 0.125, 0.125, 0.3144], ["Si", 0.375, 0.375, 0.3144], ["Si", 0.125, 0.625, 0.3144], ["Si", 0.375, 0.875, 0.3144], ["Si", 0.625, 0.125, 0.3144], ["Si", 0.875, 0.375, 0.3144], ["Si", 0.625, 0.625, 0.3144], ["Si", 0.875, 0.875, 0.3144], ["Si", 0.0, 0.0, 0.2695], ["Si", 0.25, 0.25, 0.2695], ["Si", 0.0, 0.5, 0.2695], ["Si", 0.25, 0.75, 0.2695], ["Si", 0.5, 0.0, 0.2695], ["Si", 0.75, 0.25, 0.2695], ["Si", 0.5, 0.5, 0.2695], ["Si", 0.75, 0.75, 0.2695], ["Si", 0.125, 0.375, 0.2246], ["Si", 0.375, 0.125, 0.2246], ["Si", 0.125, 0.875, 0.2246], ["Si", 0.375, 0.625, 0.2246], ["Si", 0.625, 0.375, 0.2246], ["Si", 0.875, 0.125, 0.2246], ["Si", 0.625, 0.875, 0.2246], ["Si", 0.875, 0.625, 0.2246], ["Si", 0.0, 0.25, 0.1797], ["Si", 0.25, 0.0, 0.1797], ["Si", 0.0, 0.75, 0.1797], ["Si", 0.25, 0.5, 0.1797], ["Si", 0.5, 0.25, 0.1797], ["Si", 0.75, 0.0, 0.1797], ["Si", 0.5, 0.75, 0.1797], ["Si", 0.75, 0.5, 0.1797], ["Si", 0.125, 0.125, 0.1348], ["Si", 0.375, 0.375, 0.1348], ["Si", 0.125, 0.625, 0.1348], ["Si", 0.375, 0.875, 0.1348], ["Si", 0.625, 0.125, 0.1348], ["Si", 0.875, 0.375, 0.1348], ["Si", 0.625, 0.625, 0.1348], ["Si", 0.875, 0.875, 0.1348], ["Si", 0.9941, 0.0038, 0.0889], ["Si", 0.253, 0.2502, 0.0872], ["Si", 0.9994, 0.4978, 0.0889], ["Si", 0.249, 0.7549, 0.0904], ["Si", 0.4967, 0.001, 0.0879], ["Si", 0.7525, 0.249, 0.088], ["Si", 0.5004, 0.4941, 0.0911], ["Si", 0.7526, 0.7513, 0.0898], ["Si", 0.1286, 0.3789, 0.0423], ["Si", 0.3744, 0.1239, 0.0389], ["Si", 0.1215, 0.8806, 0.0457], ["Si", 0.3756, 0.6226, 0.0496], ["Si", 0.6213, 0.3705, 0.0444], ["Si", 0.8756, 0.1272, 0.0393], ["Si", 0.628, 0.876, 0.0448], ["Si", 0.8726, 0.6229, 0.0443], ["Si", 0.0221, 0.2406, 0.9958], ["Si", 0.2186, 0.02, 0.9966], ["Si", 0.0211, 0.7311, 0.0029], ["Si", 0.2358, 0.5322, 0.0004], ["Si", 0.5236, 0.2309, 0.9944], ["Si", 0.727, 0.016, 0.9958], ["Si", 0.5187, 0.7235, 0.0062], ["Si", 0.7214, 0.519, 0.0014], ["O", 0.8752, 0.5862, 0.5769], ["O", 0.8992, 0.2571, 0.7616], ["O", 0.6238, 0.121, 0.9804], ["O", 0.9184, 0.6981, 0.6677], ["O", 0.5099, 0.5929, 0.8642], ["O", 0.941, 0.7521, 0.7611], ["Zr", 0.0401, 0.1512, 0.783], ["O", 0.1209, 0.0696, 0.8431], ["O", 0.2205, 0.7221, 0.8022], ["Zr", 0.9934, 0.7154, 0.6041], ["Ti", 0.5095, 0.9585, 0.7881], ["O", 0.5733, 0.4264, 0.7483], ["Ti", 0.5513, 0.2649, 0.7476], ["O", 0.1501, 0.6131, 0.6069], ["O", 0.6767, 0.2129, 0.7097], ["O", 0.6799, 0.6551, 0.7175], ["Zr", 0.3922, 0.8736, 0.5444], ["O", 0.6601, 0.8791, 0.7606], ["O", 0.4007, 0.5264, 0.5764], ["O", 0.618, 0.6226, 0.9866], ["Ti", 0.2781, 0.5204, 0.6198], ["O", 0.7726, 0.8586, 0.8544], ["O", 0.4336, 0.7842, 0.9685], ["Ti", 0.7811, 0.5921, 0.6753], ["O", 0.4655, 0.2775, 0.5624], ["O", 0.247, 0.4507, 0.6791], ["O", 0.1425, 0.6957, 0.714], ["O", 0.453, 0.0277, 0.9146], ["O", 0.4245, 0.5836, 0.7784], ["Zr", 0.5055, 0.7676, 0.6451], ["O", 0.9672, 0.7859, 0.9572], ["O", 0.3812, 0.6205, 0.657], ["O", 0.3003, 0.0309, 0.5668], ["O", 0.3034, 0.8039, 0.8729], ["O", 0.7723, 0.6286, 0.8944], ["Zr", 0.2206, 0.9782, 0.6319], ["O", 0.0409, 0.8223, 0.5509], ["O", 0.484, 0.7965, 0.8089], ["O", 0.1454, 0.2829, 0.8127], ["O", 0.6605, 0.6624, 0.6322], ["O", 0.4809, 0.97, 0.4993], ["Zr", 0.0727, 0.1926, 0.8952], ["O", 0.9298, 0.9544, 0.4802], ["Zr", 0.3077, 0.6138, 0.7199], ["Zr", 0.0361, 0.8536, 0.7075], ["O", 0.622, 0.2583, 0.8007], ["O", 0.756, 0.9496, 0.9474], ["O", 0.7769, 0.4482, 0.959], ["Ti", 0.6562, 0.7072, 0.8662], ["O", 0.2183, 0.9399, 0.6991], ["Zr", 0.7056, 0.0257, 0.6956], ["O", 0.151, 0.1794, 0.7277], ["Zr", 0.8447, 0.4208, 0.5404], ["O", 0.0608, 0.8808, 0.6404], ["Zr", 0.1029, 0.6294, 0.8608], ["Zr", 0.838, 0.8884, 0.7882], ["O", 0.8259, 0.1264, 0.6554], ["Ti", 0.3735, 0.6748, 0.8322], ["O", 0.6016, 0.9212, 0.66], ["Zr", 0.8415, 0.315, 0.6983], ["O", 0.9414, 0.2887, 0.8631], ["O", 0.3736, 0.2631, 0.7539], ["Ti", 0.3851, 0.8773, 0.9222], ["O", 0.8732, 0.0605, 0.809], ["Ti", 0.9402, 0.1581, 0.6098], ["O", 0.3506, 0.8499, 0.6159], ["Zr", 0.8657, 0.4502, 0.9027], ["O", 0.9684, 0.4738, 0.4967], ["Zr", 0.02, 0.5823, 0.7542], ["Zr", 0.3162, 0.082, 0.7279], ["Zr", 0.5888, 0.4607, 0.8166], ["O", 0.2502, 0.9463, 0.9514], ["Zr", 0.6239, 0.0044, 0.8965], ["O", 0.256, 0.2622, 0.5022], ["O", 0.0393, 0.8131, 0.8596], ["O", 0.2952, 0.7816, 0.5001], ["O", 0.9097, 0.0474, 0.5675], ["O", 0.9828, 0.2946, 0.9475], ["O", 0.2346, 0.3506, 0.604], ["O", 0.4796, 0.3001, 0.9496], ["O", 0.8905, 0.494, 0.7218], ["O", 0.1939, 0.4965, 0.7589], ["O", 0.0198, 0.542, 0.908], ["Ti", 0.5059, 0.4343, 0.5461], ["O", 0.9967, 0.554, 0.8178], ["O", 0.9834, 0.0379, 0.9134], ["O", 0.755, 0.4358, 0.6583], ["O", 0.4365, 0.3676, 0.842], ["O", 0.3323, 0.9872, 0.7884], ["O", 0.6237, 0.6286, 0.4641], ["O", 0.7679, 0.3086, 0.4948], ["O", 0.0708, 0.953, 0.7696], ["O", 0.4486, 0.7575, 0.7174], ["O", 0.2999, 0.4992, 0.9538], ["O", 0.9086, 0.2972, 0.5801], ["Zr", 0.707, 0.6894, 0.5666], ["O", 0.8247, 0.8184, 0.5866], ["Zr", 0.1768, 0.2789, 0.6657], ["O", 0.7709, 0.774, 0.5049], ["Zr", 0.3685, 0.3893, 0.9077], ["O", 0.738, 0.4087, 0.8517], ["O", 0.5113, 0.0637, 0.7357], ["O", 0.6652, 0.4988, 0.5506], ["O", 0.5611, 0.8225, 0.897], ["O", 0.9976, 0.2961, 0.6645], ["Zr", 0.2957, 0.2168, 0.5627], ["Ti", 0.575, 0.7098, 0.7579], ["Ti", 0.9039, 0.9012, 0.5374], ["O", 0.1176, 0.1382, 0.6148], ["O", 0.315, 0.1363, 0.6618], ["O", 0.5375, 0.7791, 0.5708], ["O", 0.6277, 0.1323, 0.4635], ["O", 0.864, 0.9508, 0.72], ["O", 0.2668, 0.531, 0.8538], ["O", 0.1311, 0.6357, 0.99], ["Zr", 0.7831, 0.2213, 0.8334], ["O", 0.1269, 0.1349, 0.9811], ["O", 0.1311, 0.6283, 0.4655], ["O", 0.1127, 0.1173, 0.4616], ["O", 0.7264, 0.1554, 0.8879], ["Zr", 0.9109, 0.8816, 0.9069], ["Zr", 0.183, 0.9045, 0.8232], ["Zr", 0.2838, 0.3822, 0.8], ["O", 0.6716, 0.6386, 0.8058], ["O", 0.2372, 0.2753, 0.9025], ["O", 0.5847, 0.0318, 0.8302], ["O", 0.4669, 0.4566, 0.4887]]}, "structure_after_r2scan": {"lattice_angstrom": [[10.88, 0.0, 0.0], [0.0, 10.88, 0.0], [0.0, 0.0, 30.274]], "sites_fractional": [["Si", 0.0117, 0.0199, 0.4423], ["Si", 0.2186, 0.221, 0.45], ["Si", 0.0274, 0.5253, 0.4507], ["Si", 0.2341, 0.7316, 0.4526], ["Si", 0.5259, 0.0252, 0.4512], ["Si", 0.7265, 0.2382, 0.4488], ["Si", 0.5247, 0.5237, 0.4434], ["Si", 0.731, 0.7307, 0.4526], ["Si", 0.1264, 0.3766, 0.4065], ["Si", 0.374, 0.1243, 0.4074], ["Si", 0.1292, 0.8736, 0.4054], ["Si", 0.3742, 0.631, 0.4049], ["Si", 0.6274, 0.3772, 0.4016], ["Si", 0.8716, 0.135, 0.4028], ["Si", 0.6289, 0.878, 0.4075], ["Si", 0.8783, 0.6282, 0.4075], ["Si", 0.0011, 0.2557, 0.3591], ["Si", 0.2531, 0.999, 0.36], ["Si", 0.0006, 0.7516, 0.3602], ["Si", 0.2523, 0.4998, 0.3602], ["Si", 0.4968, 0.25, 0.3598], ["Si", 0.7513, 0.0007, 0.3597], ["Si", 0.502, 0.7548, 0.3603], ["Si", 0.7561, 0.503, 0.3594], ["Si", 0.125, 0.125, 0.3144], ["Si", 0.375, 0.375, 0.3144], ["Si", 0.125, 0.625, 0.3144], ["Si", 0.375, 0.875, 0.3144], ["Si", 0.625, 0.125, 0.3144], ["Si", 0.875, 0.375, 0.3144], ["Si", 0.625, 0.625, 0.3144], ["Si", 0.875, 0.875, 0.3144], ["Si", 0.0, 0.0, 0.2695], ["Si", 0.25, 0.25, 0.2695], ["Si", 0.0, 0.5, 0.2695], ["Si", 0.25, 0.75, 0.2695], ["Si", 0.5, 0.0, 0.2695], ["Si", 0.75, 0.25, 0.2695], ["Si", 0.5, 0.5, 0.2695], ["Si", 0.75, 0.75, 0.2695], ["Si", 0.125, 0.375, 0.2246], ["Si", 0.375, 0.125, 0.2246], ["Si", 0.125, 0.875, 0.2246], ["Si", 0.375, 0.625, 0.2246], ["Si", 0.625, 0.375, 0.2246], ["Si", 0.875, 0.125, 0.2246], ["Si", 0.625, 0.875, 0.2246], ["Si", 0.875, 0.625, 0.2246], ["Si", 0.0, 0.25, 0.1797], ["Si", 0.25, 0.0, 0.1797], ["Si", 0.0, 0.75, 0.1797], ["Si", 0.25, 0.5, 0.1797], ["Si", 0.5, 0.25, 0.1797], ["Si", 0.75, 0.0, 0.1797], ["Si", 0.5, 0.75, 0.1797], ["Si", 0.75, 0.5, 0.1797], ["Si", 0.125, 0.125, 0.1348], ["Si", 0.375, 0.375, 0.1348], ["Si", 0.125, 0.625, 0.1348], ["Si", 0.375, 0.875, 0.1348], ["Si", 0.625, 0.125, 0.1348], ["Si", 0.875, 0.375, 0.1348], ["Si", 0.625, 0.625, 0.1348], ["Si", 0.875, 0.875, 0.1348], ["Si", 0.9948, 0.0026, 0.0892], ["Si", 0.2528, 0.2494, 0.0874], ["Si", 0.9994, 0.4974, 0.0893], ["Si", 0.2491, 0.7544, 0.0905], ["Si", 0.4962, 0.0008, 0.088], ["Si", 0.7519, 0.2487, 0.0884], ["Si", 0.5002, 0.4936, 0.0912], ["Si", 0.7521, 0.7511, 0.0898], ["Si", 0.1272, 0.3772, 0.0425], ["Si", 0.3724, 0.1219, 0.0385], ["Si", 0.1199, 0.8785, 0.0454], ["Si", 0.3743, 0.621, 0.0496], ["Si", 0.6205, 0.3684, 0.0444], ["Si", 0.8739, 0.1249, 0.0398], ["Si", 0.6252, 0.8743, 0.0447], ["Si", 0.8715, 0.621, 0.0448], ["Si", 0.0187, 0.2386, 0.9972], ["Si", 0.215, 0.0182, 0.9965], ["Si", 0.02, 0.7271, 0.0036], ["Si", 0.2343, 0.5294, 0.0012], ["Si", 0.5231, 0.2274, 0.9951], ["Si", 0.7259, 0.0133, 0.9968], ["Si", 0.5169, 0.7215, 0.0062], ["Si", 0.7201, 0.5178, 0.0024], ["O", 0.8766, 0.5776, 0.5774], ["O", 0.9026, 0.2568, 0.7633], ["O", 0.6242, 0.1185, 0.9789], ["O", 0.9273, 0.6849, 0.6655], ["O", 0.51, 0.594, 0.8626], ["O", 0.9487, 0.7436, 0.7592], ["Zr", 0.046, 0.1517, 0.7838], ["O", 0.1213, 0.0657, 0.844], ["O", 0.2134, 0.7137, 0.8044], ["Zr", 0.9983, 0.7068, 0.6018], ["Ti", 0.5045, 0.9514, 0.7889], ["O", 0.5802, 0.4214, 0.7493], ["Ti", 0.5553, 0.2591, 0.7486], ["O", 0.1512, 0.598, 0.6033], ["O", 0.6827, 0.2023, 0.7127], ["O", 0.7026, 0.6532, 0.7166], ["Zr", 0.3946, 0.8705, 0.543], ["O", 0.6679, 0.8796, 0.7611], ["O", 0.4043, 0.5147, 0.5733], ["O", 0.618, 0.622, 0.9869], ["Ti", 0.2814, 0.5083, 0.6161], ["O", 0.778, 0.8509, 0.8509], ["O", 0.4317, 0.7762, 0.9667], ["Ti", 0.7884, 0.5834, 0.6719], ["O", 0.4787, 0.2682, 0.5588], ["O", 0.257, 0.4382, 0.6756], ["O", 0.1515, 0.6865, 0.7131], ["O", 0.449, 0.0271, 0.9186], ["O", 0.4062, 0.5584, 0.781], ["Zr", 0.5076, 0.7581, 0.6429], ["O", 0.9635, 0.7773, 0.9575], ["O", 0.3778, 0.616, 0.6526], ["O", 0.2984, 0.0276, 0.5661], ["O", 0.3087, 0.8071, 0.8712], ["O", 0.7699, 0.6295, 0.894], ["Zr", 0.2235, 0.9721, 0.6313], ["O", 0.0428, 0.8156, 0.5489], ["O", 0.4811, 0.7849, 0.8038], ["O", 0.1511, 0.2811, 0.8116], ["O", 0.6635, 0.6538, 0.6309], ["O", 0.4812, 0.9714, 0.4992], ["Zr", 0.0707, 0.1799, 0.8996], ["O", 0.9308, 0.9538, 0.4802], ["Zr", 0.3117, 0.5955, 0.7166], ["Zr", 0.0439, 0.8442, 0.7068], ["O", 0.6211, 0.2518, 0.8023], ["O", 0.7542, 0.9463, 0.948], ["O", 0.7728, 0.4477, 0.959], ["Ti", 0.6575, 0.7082, 0.865], ["O", 0.2185, 0.9355, 0.6993], ["Zr", 0.7095, 0.016, 0.6957], ["O", 0.1538, 0.1741, 0.7276], ["Zr", 0.8487, 0.4139, 0.5391], ["O", 0.0693, 0.8661, 0.6394], ["Zr", 0.0991, 0.6215, 0.8599], ["Zr", 0.8577, 0.8872, 0.7882], ["O", 0.8235, 0.12, 0.655], ["Ti", 0.3713, 0.6661, 0.8306], ["O", 0.6037, 0.9087, 0.6616], ["Zr", 0.8429, 0.3096, 0.6989], ["O", 0.9456, 0.2807, 0.8647], ["O", 0.378, 0.2589, 0.754], ["Ti", 0.3811, 0.8753, 0.9228], ["O", 0.8774, 0.0602, 0.8088], ["Ti", 0.9372, 0.1504, 0.6097], ["O", 0.3565, 0.8482, 0.6148], ["Zr", 0.8661, 0.4401, 0.9043], ["O", 0.9724, 0.4697, 0.4963], ["Zr", 0.0239, 0.573, 0.7528], ["Zr", 0.319, 0.0784, 0.7276], ["Zr", 0.5883, 0.4566, 0.8173], ["O", 0.245, 0.943, 0.9511], ["Zr", 0.6187, 0.0088, 0.8999], ["O", 0.2639, 0.2629, 0.4996], ["O", 0.0361, 0.8064, 0.8592], ["O", 0.2971, 0.7799, 0.499], ["O", 0.9083, 0.0382, 0.5682], ["O", 0.9762, 0.2911, 0.9485], ["O", 0.2377, 0.3351, 0.6016], ["O", 0.4798, 0.2953, 0.9497], ["O", 0.894, 0.4866, 0.7199], ["O", 0.1912, 0.4817, 0.7545], ["O", 0.0142, 0.5388, 0.908], ["Ti", 0.5129, 0.4263, 0.5426], ["O", 0.9978, 0.5434, 0.8163], ["O", 0.9808, 0.0244, 0.914], ["O", 0.7551, 0.4247, 0.658], ["O", 0.4375, 0.3637, 0.8438], ["O", 0.3284, 0.9794, 0.7872], ["O", 0.6235, 0.626, 0.4636], ["O", 0.7686, 0.3048, 0.4941], ["O", 0.0657, 0.9455, 0.7711], ["O", 0.4641, 0.7298, 0.7159], ["O", 0.2973, 0.4935, 0.9544], ["O", 0.9107, 0.2899, 0.5796], ["Zr", 0.7093, 0.6831, 0.5648], ["O", 0.8288, 0.8093, 0.5857], ["Zr", 0.1763, 0.2684, 0.664], ["O", 0.7737, 0.7681, 0.5038], ["Zr", 0.364, 0.3814, 0.909], ["O", 0.7409, 0.4061, 0.8515], ["O", 0.511, 0.0565, 0.7367], ["O", 0.6691, 0.4943, 0.5487], ["O", 0.5658, 0.8259, 0.8959], ["O", 0.998, 0.2915, 0.6647], ["Zr", 0.3084, 0.2117, 0.5586], ["Ti", 0.5987, 0.7172, 0.7552], ["Ti", 0.9051, 0.8944, 0.5361], ["O", 0.1096, 0.1246, 0.6187], ["O", 0.3171, 0.1286, 0.6616], ["O", 0.5402, 0.7719, 0.5695], ["O", 0.6263, 0.1323, 0.4628], ["O", 0.8698, 0.9422, 0.7187], ["O", 0.2646, 0.5263, 0.8558], ["O", 0.1315, 0.6342, 0.9899], ["Zr", 0.7896, 0.2221, 0.8319], ["O", 0.1224, 0.133, 0.9794], ["O", 0.1311, 0.6274, 0.4653], ["O", 0.1134, 0.1175, 0.4624], ["O", 0.729, 0.1486, 0.8848], ["Zr", 0.9043, 0.8698, 0.9073], ["Zr", 0.1816, 0.8994, 0.8249], ["Zr", 0.2899, 0.382, 0.7993], ["O", 0.6699, 0.6329, 0.804], ["O", 0.2346, 0.265, 0.904], ["O", 0.5659, 0.0229, 0.8336], ["O", 0.4689, 0.4504, 0.4863]]}, "definitions": "The barrier for holes is the channel's valence edge less the insulator's, and that for electrons is the insulator's conduction edge less the channel's. By our own rule, the glass's valence edge passes over one filled level for every 20 anions, which in oxides usually puts it 0.2 to 0.7 eV under the highest, and with nitrogen can put it further. Its conduction edge passes over up to as many empty levels that are spread over fewer than ten atoms.", "run_times": ["r²SCAN and HSE06 on the channel's crystal in our DFT code (8 atoms): 26 s on 16 vCPUs (Intel Xeon).", "melt, quench and vibrations of the glass with PET-MAD, 6 runs (99 atoms): 1,515 to 1,631 s each on 4 vCPUs (AMD EPYC).", "r²SCAN relaxation of the glass in our DFT code, 6 runs (99 atoms): 95 to 451 s each on 16 vCPUs (AMD EPYC, Intel Xeon).", "levels of the glass in our DFT code, once with HSE06 and twice with dielectric-dependent PBE0, 6 runs (99 atoms): 178 to 382 s each on 16 vCPUs (AMD EPYC, Intel Xeon).", "melt and quench of the insulator on the channel with PET-MAD, 10 runs (215 atoms): 474 to 1,211 s each on 16 vCPUs (AMD EPYC, Intel Xeon).", "r²SCAN relaxation of the stack in our DFT code, 10 runs (215 atoms): 147 to 498 s each on 16 vCPUs (AMD EPYC, Intel Xeon)."]}